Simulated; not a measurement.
{"formula": "PdPtAg2", "space_group": "P6_3/mmc", "property": "plasma frequency and Fermi velocity", "method": {"name": "r²SCAN", "program": "The DFT code and BoltzTraP2 26.3.1", "known_error": "In our tests on 28 metals, its plasma frequencies missed the measured ones by 13% in the median and were mostly too high, most of all in the magnets Fe and FeSn, at 1.7 and 2.6 times the measured."}, "notes": ["BoltzTraP2 interpolated the bands from 800 irreducible k-points. The sums over the Fermi surface are at 300 K, without spin–orbit coupling. The plasma frequency is Drude's, unscreened. All electrons are taken to have one mean free path λ, which isn't calculated. Correlations that make electrons heavier are left out."], "values": {"plasma_frequency_eV": 6.44, "rms_fermi_velocity_1e5_m_per_s": 7.65, "resistivity_times_mean_free_path_1e-16_ohm_m2": 9.62, "lowest_plasma_frequency_eV": 4.93, "highest_plasma_frequency_eV": 7.08, "resistivity_times_mean_free_path_along_best_axis_1e-16_ohm_m2": 7.78, "resistivity_times_mean_free_path_along_worst_axis_1e-16_ohm_m2": 18.3}, "structure": {"cell": {"a": 2.801, "c": 18.813}, "sites": [["Pd", "2a", 0, 0, 0], ["Pt", "2c", "1/3", "2/3", 0.25], ["Ag", "4f", "1/3", "2/3", 0.6233]], "relaxed_in": "r²SCAN", "starting_structure": "a calculated one from the Alexandria database"}, "ground_state": {"method": "r²SCAN", "program": "dft", "energy_above_hull_meV_per_atom": 7, "magnetic_order": "none"}, "notes_on_the_results": {"notes": ["The plasma frequency is 7.08 eV in the ab plane and 4.93 along c, with a root mean square of 6.44. On their own k-mesh, these sums have 0.43 states per eV and atom at the Fermi level.", "The resistivity times λ is 7.78 × 10⁻¹⁶ Ω m² in the ab plane and 18.3 along c, with a harmonic mean of 9.62."]}, "run_times": {"this_property": ["r²SCAN single point with band energies, 2 runs (8 atoms, 588 k-points): 16 s (bands at 66 k-points) and 22 s (bands at 168 k-points) on 4 vCPUs (AMD EPYC).", "r²SCAN single point with band energies, 5 runs (8 atoms, 588 k-points): from 9 s (bands at 324 k-points) to 21 s (bands at 800 k-points) on 16 vCPUs (AMD EPYC), summing to 72 s.", "BoltzTraP2, band interpolation and Boltzmann transport, 4 runs (8 atoms, 12 bands): from 15 s (66 irreducible k-points) to 23 s (800 irreducible k-points) on 4 vCPUs (AMD EPYC), summing to 73 s.", "Together these used 27 vCPU-minutes."]}}